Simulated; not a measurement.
{"formula": "VO2", "space_group": "C2/m", "property": "core-level binding energy in X-ray photoemission", "of": {"line": "V 2p3/2"}, "method": {"name": "r²SCAN+U (U = 1 eV on V) without the valence electrons' spin–orbit coupling, with a core electron taken out of one atom in a supercell of 72 atoms, and the valence electrons relaxed (ΔSCF)", "program": "dft", "known_error": "We have set no line with a U against a measurement. Without one, r²SCAN's own energies in crystals with a gap were usually too high, by up to 1.3 eV for a 1s line and 3.8 for others."}, "notes": ["The spins were started in the crystal's ferromagnetic order. The calculated moment on V, if it is real, would split the line into a multiplet. The hole's spin is lined up with it in the cheaper way, and only that one energy is given. Whether the hole leaves its atom in the same spin state isn't checked.", "Counted from the valence band's top, an energy tells as much of that top as of the atom's charge, and a spectrum that is counted from the Fermi level would lie higher.", "The sites of V are numbered as the structure lists them, and a value without a site is the mean over its atoms.", "The energies are the calculation's own, with no measured line to set their scale. In the supercell, the DFT code's search for a lower state of the electrons was off. Satellites, vibrations and surfaces are left out.", "The remaining notes are on the crystal's structure and ground state.", "A real form can lie above another if it is made at high pressure or temperature. DFT can also misrank two forms, as r²SCAN puts rutile above anatase, and hcp Co above bcc.", "r²SCAN+U can choose the wrong magnetic order, or give one to a crystal that really has none.", "A U can give moments to a compound with one d electron that really has none, as it does the metal SrVO₃, and VO₂, whose ions really pair."], "caution": "The crystal's structure or ground state is in some doubt; see the notes after the results.", "structure": {"cell": {"a": 8.878, "b": 5.993, "c": 4.458, "beta": 90.48}, "sites": [["V", "4g", 0, 0.2396, 0], ["V", "4i", 0.2582, 0, 0.4866], ["O", "4i", 0.0972, 0, 0.7979], ["O", "4i", 0.3956, 0, 0.1997], ["O", "8j", 0.149, 0.2561, 0.2984]], "relaxed_in": "r²SCAN+U (U = 1 eV on V)", "starting_structure": "a calculated one from the Materials Project"}, "values": {"binding_energy_from_the_valence_band_top_eV": 515.72, "binding_energy_from_the_valence_band_top_by_site_eV": {"V1": 515.68, "V2": 515.76}, "counted_from": "the valence band's top"}, "ground_state": {"method": "r²SCAN+U", "program": "dft", "energy_above_hull_meV_per_atom": 9, "magnetic_order": "ferromagnetic", "kind_of_order_is_decided_in_this_method": false}, "notes_on_the_results": {"notes": ["The hole leaves the supercell charged. The DFT code adds 0.22 eV for its periodic images, with the electrons' permittivity of 9.8 to 11.6 that it gives in PBEsol+U.", "The DFT code warns that with the hole at V1 and V2 the electrons may not have ended in the intended state or in the lowest, so that energy is less sure.", "The remaining notes are on the crystal's structure and ground state.", "The crystal lies 9 meV per atom above another structure of this formula, one from our own calculations in space group P2_1/c.", "The magnetic order is undecided, since the lowest states are too close to rank with confidence.", "The gap depends on the order: in r²SCAN+U and on the same k-points, another state, with opposed spins and no net moment, has a gap that is 0.49 eV wider."]}, "run_times": {"this_property": ["r²SCAN+U single point (12 atoms, 96 k-points, spin-polarised): 15 s on 4 vCPUs (AMD EPYC).", "r²SCAN+U single point (12 atoms, 216 k-points, spin-polarised): 8 s on 16 vCPUs (AMD EPYC).", "PBEsol+U DFPT permittivity and Born charges with their ground state (12 atoms, 256 k-points, 512-point k-mesh for the field's response in a reduced basis, 1,024-point k-mesh for the sum of the electric susceptibility, spin-polarised): 2.8 min on 16 vCPUs (AMD EPYC).", "pydefect, image-charge correction: 2 s on 4 vCPUs (Intel Xeon).", "r²SCAN+U ΔSCF core-level binding energy from a ground state and a core-hole run, 2 runs (72 atoms, 16 k-points, spin-polarised): 5.0 to 5.4 min each on 16 vCPUs (AMD EPYC).", "r²SCAN single point (12 atoms, 96 k-points, spin-polarised): 23 s on 4 vCPUs (AMD EPYC).", "r²SCAN ΔSCF core-level binding energy from a ground state and a core-hole run, 2 runs (72 atoms, 36 k-points, spin-polarised): 4.9 to 6.0 min each on 16 vCPUs (AMD EPYC).", "Together these used 6.5 vCPU-hours."]}}